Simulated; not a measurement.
{"step": "CH3CH(CH2)NC(CH3)NCH(CH3)CH3* → CH3CH(CH)NC(CH3)NCH(CH3)CH3* + H*", "face": "CoAl(110)", "about": "Part of a network of reactions for the thermal atomic layer deposition of CoAl on itself. The slab was cut from the crystal at rev-vdW-DF2's lattice (a = 2.839 Å), and is 6.2 Å thick, with its lowest 50% of atoms held and Al and Co outermost. It's the face that NiAl and RhAl have lowest in rev-vdW-DF2, and its surface energy is 5% above that of CoAl's own lowest, (210), at the middle of the film's range of chemical potentials. In rev-vdW-DF2's tests of this slab with Cl, CO and an adatom, a finer k-mesh than the energies' moved an energy of adsorption by up to 0.02 eV (0.8%), a wider cell (where the site was the same) by 0.006 eV (0.3%), and more held layers by 0.04 eV (1.9%), where the percentages are of those energies' mean size. The clean slab has no moment in rev-vdW-DF2, but r²SCAN+rVV10 has a magnetic state that is 41 meV an atom lower, which isn't used.", "method": "Plane-wave PAW DFT in our DFT code. rev-vdW-DF2 made the structures and vibrations, from starts that learned potentials proposed, and r²SCAN+rVV10, optB88-vdW and RPBE are single points on those structures. optB88-vdW is close kin to rev-vdW-DF2, so their agreement shows little, and RPBE has no dispersion, so it binds large fragments too weakly. A star marks what is adsorbed. Each fragment is alone in its cell on a clean face, where a film that grows is crowded and rough. Energies are electronic, with no zero-point energy unless they say so. The slab is Al56Co56, with its lowest 56 atoms held, in a cell of 1.60 nm² by 22.5 Å, with a dipole correction. Its k-mesh is 2×2 shifted for structures and 2×2 shifted for energies, which are extrapolated from a Gaussian smearing of 0.2 eV. Each energy had a search for lower electronic states. rev-vdW-DF2's also tested for a magnet, and the other methods have spin only where it found one. Wavenumbers are with the slab held still, so by the reduced mass the stretch of a bond to one of its atoms is too low, by up to about half where that atom is much the lighter. Reactants and products are each at their lowest found, and apart, from runs that aren't among those timed here. Atoms count as bonded within 1.22 times the sum of their covalent radii plus 0.1 Å, and hollows of different stacking aren't told apart.", "search": "The learned potential PET-MAD began 18 scans and 40 guesses with the bonds half made, and refined the lowest, which it also tried at 24 other places. Another learned potential climbed from 32 copies of the lowest tops. DFT tried 2 of the lowest paths, and a lower one may exist. Moves between sites and conformers are taken to be faster than the step. One calculator jumped between all these structures, which is the likely cause of any warning on its trajectory's energy.", "known_errors": ["Against 15 barriers of small molecules on Ru, Rh, Ir and NiAl, derived from measurements (three are those of functionals that match molecular beams, one of them RPBE), the mean absolute error was 0.41 eV (46% of the mean size) in rev-vdW-DF2, 0.50 (55%) in r²SCAN+rVV10, 0.35 (39%) in optB88-vdW and 0.16 (18%) in RPBE. On average rev-vdW-DF2 put the 7 from the gas 0.56 eV (77%) too low, the 5 splittings on the surface 0.29 eV (31%) too low and the 3 recombinations 0.28 eV (22%) too high. In rev-vdW-DF2, 29 differences between them of over 0.2 eV (0.87 on average) were 58% off, and 86% had the right sign. So rev-vdW-DF2 missed our pass mark (0.2 eV and 25%, with differences under 50% off and 85% right in sign). RPBE met it. Trends between faces are barely tested. No measured case had a halogen, a precursor or a large ligand, or was on Mo or a silicide.", "A random 162 steps were searched again on PET-MAD alone, about three times as hard and from another seed. In rev-vdW-DF2 its top was over 0.1 eV lower (about 14% of a typical barrier) in 24, and that much higher in 11. Only 10 of the lower ones were converged saddles that lead to the products, and those were at most 0.5 eV lower.", "As a test of the program alone, VASP made r²SCAN+rVV10 single points on the same structures for 1099 steps of smaller fragments without spin. Its barriers differed from our DFT code's by a mean 0.004 eV (0.6% of their mean size), and by at most 0.03."], "outcome": "The top is a saddle that was converged on DFT's forces, with a negative curvature along its mode. DFT relaxations from its two sides gave the structures before and after it. Those could stop at 0.05 eV/Å, so either may be a shelf and no true minimum.", "top_above_the_reactants_eV": {"rev-vdW-DF2": 0.38, "r²SCAN+rVV10": 0.39, "optB88-vdW": 0.42, "RPBE": 0.43, "range": "0.05 eV, 12% of their mean size (0.04 eV without RPBE)"}, "reaction_energy_eV": {"rev-vdW-DF2": -0.18, "r²SCAN+rVV10": -0.18, "optB88-vdW": -0.14, "RPBE": -0.13, "range": "0.05 eV, 32% of their mean size (0.04 eV without RPBE)", "signs": "agree"}, "rates": {"about": "By transition-state theory, at kT/h over the highest in free energy of the top and the two sides, with no tunnelling, diffusion or count of equivalent paths. Where two fragments meet, a constant is per site, and is to be multiplied by both coverages. The adsorbate's atoms vibrate harmonically on a rigid slab, with imaginary modes and those under 50 cm⁻¹ raised to that, which understates the entropy of what is loosely bound.", "°C": [200, 300, 400], "forward": {"rev-vdW-DF2_zero_point_change_to_the_top_eV": -0.13, "rev-vdW-DF2_prefactor_over_the_top_at_300_°C_per_s": "1.0e+13", "log10_rate_constant_per_s": {"rev-vdW-DF2": [10.3, 10.9, 11.3], "r²SCAN+rVV10": [10.2, 10.7, 11.1], "optB88-vdW": [9.9, 10.5, 10.9], "RPBE": [9.7, 10.4, 10.8], "range": [0.6, 0.5, 0.5], "range_without_RPBE": [0.4, 0.4, 0.4]}}, "backward": {"rev-vdW-DF2_zero_point_change_to_the_top_eV": 0.01, "rev-vdW-DF2_prefactor_over_the_top_at_300_°C_per_s": "6.7e+12", "log10_rate_constant_per_s": {"rev-vdW-DF2": [6.8, 7.9, 8.7], "r²SCAN+rVV10": [6.6, 7.7, 8.5], "optB88-vdW": [6.8, 7.8, 8.6], "RPBE": [6.7, 7.8, 8.6], "range": [0.2, 0.2, 0.2], "range_without_RPBE": [0.2, 0.2, 0.2]}}}, "in_rev-vdW-DF2": {"apart": {"CH3CH(CH2)NC(CH3)NCH(CH3)CH3*": "C to 1 Al and 1 Co; H to 1 Co; N to 1 Al and 1 Co (×2); C to 1 Co", "CH3CH(CH)NC(CH3)NCH(CH3)CH3*": "C to 1 Al and 1 Co; N to 1 Al and 1 Co (×2); C to 1 Co", "H*": "H to 2 Co"}, "along_the_path": {"before": {"eV_against_the_top_on_the_structures_mesh": -0.38, "parting_C1–H3_Å": 1.14, "bonded": "C to 1 Al and 1 Co; H to 1 Co; N to 1 Al and 1 Co (×2); C to 1 Co"}, "top": {"eV_against_the_top_on_the_structures_mesh": 0.0, "parting_C1–H3_Å": 1.68, "bonded": "C to 1 Al and 2 Co; H to 1 Co; N to 1 Al and 1 Co (×2); C to 1 Co"}, "after": {"eV_against_the_top_on_the_structures_mesh": -0.44, "parting_C1–H3_Å": 2.68, "bonded": "C to 1 Al and 2 Co; H to 2 Co; N to 1 Al and 1 Co (×2); C to 1 Co"}}, "at_the_top": {"bonds_to_the_slab_Å": {"C1–Co(s)": [1.96, 2.34], "C1–Al(s)": [2.08], "H3–Co(s)": [1.5], "N10–Al(s)": [1.98], "N10–Co(s)": [2.01], "C11–Co(s)": [2.01], "N16–Al(s)": [1.99], "N16–Co(s)": [2.03]}, "own_bonds_Å": {"C1–C4": 1.56, "C4–C6": 1.53, "C4–N10": 1.5, "N10–C11": 1.41, "C11–C12": 1.51, "C11–N16": 1.45, "N16–C17": 1.51, "C17–C19": 1.53, "C17–C23": 1.52}, "bader_charge_e": -2.0, "bader_charges_e": {"C1": -0.71, "C4": 0.29, "C6": 0.03, "N10": -1.27, "C11": 0.56, "C12": 0.02, "N16": -1.23, "C17": 0.31, "C19": 0.01, "C23": 0.02}, "work_function_eV": {"clean": 5.01, "with_it": 4.16}, "d_band_centre_of_the_bonded_atoms_when_clean_eV": -0.72, "largest_move_of_a_slab_atom_Å": 0.24, "wavenumbers_cm-1": "756i 72 81 94 111 167 191 205 225 230 233 244 268 277 306 327 354 361 396 399 435 459 511 550 585 612 648 766 803 830 865 883 893 919 926 958 981 1006 1029 1062 1095 1108 1133 1149 1157 1235 1242 1274 1280 1326 1342 1346 1353 1365 1418 1423 1426 1430 1433 1444 1446 1455 1912 2858 2907 2919 2933 2938 2940 2945 2991 2994 3005 3012 3018 3019 3026 3028", "structure_Å": "C1 0.00 0.00 1.35; H2 0.12 0.86 2.03; H3 -1.67 0.19 1.35; C4 0.24 -1.26 2.23; H5 1.30 -1.24 2.56; C6 -0.66 -1.23 3.47; H7 -1.72 -1.31 3.17; H8 -0.43 -2.06 4.15; H9 -0.51 -0.29 4.02; N10 -0.03 -2.52 1.47; C11 0.60 -3.74 1.77; C12 1.66 -3.76 2.85; H13 2.24 -4.70 2.79; H14 2.36 -2.93 2.74; H15 1.22 -3.70 3.86; N16 -0.13 -4.97 1.53; C17 -0.75 -5.70 2.69; H18 -1.41 -6.44 2.20; C19 0.24 -6.51 3.54; H20 0.83 -5.89 4.23; H21 -0.33 -7.23 4.16; H22 0.92 -7.09 2.90; C23 -1.65 -4.81 3.53; H24 -1.07 -4.11 4.15; H25 -2.34 -4.23 2.90; H26 -2.26 -5.43 4.21; Al(s) 1.13 -0.79 -0.21; Co(s) -1.32 0.09 -0.10; Co(s) 0.92 1.60 -0.10; Al(s) -1.37 -2.40 0.02; Co(s) 1.02 -3.19 -0.12; Al(s) 1.02 -5.78 0.12; Co(s) -1.29 -4.85 -0.14"}}, "notes": ["Whatever has over nine atoms other than H is in a wider cell than the rest. Each energy is taken against its own cell's clean slab."], "doubts": ["Some of these results are doubtful; see the notes after them."], "notes_on_the_results": {"doubts": ["CH3CH(CH)NC(CH3)NCH(CH3)CH3* had the program's warning on its electronic state: unconfirmed nonmagnetic state.", "The top had the program's warning on its electronic state: unconfirmed nonmagnetic state."]}, "run_times": ["a search for a fragment's poses with the learned potential PET-MAD (138 atoms): 1,119 s on 16 vCPUs (AMD EPYC).", "a search for a step's saddles with the learned potential PET-MAD (138 atoms): 1,363 s on 16 vCPUs (AMD EPYC).", "rev-vdW-DF2 search for a saddle and its ends in our DFT code, with the learned potential PET-MAD choosing the steps (138 atoms): 759 s on 16 vCPUs (AMD EPYC).", "rev-vdW-DF2 relaxation of a slab in our DFT code (112 atoms): 90 s on 16 vCPUs (AMD EPYC).", "rev-vdW-DF2 single point on a slab in our DFT code, with a search for lower electronic states, 3 runs (112 to 138 atoms): 47 to 2,932 s each on 16 vCPUs (AMD EPYC, Intel Xeon).", "r²SCAN+rVV10 single point on a slab in our DFT code, with a search for lower electronic states, 2 runs (112 to 138 atoms): 142 to 213 s each on 16 vCPUs (AMD EPYC).", "optB88-vdW single point on a slab in our DFT code, with a search for lower electronic states, 2 runs (112 to 138 atoms): 48 to 67 s each on 16 vCPUs (AMD EPYC).", "RPBE single point on a slab in our DFT code, with a search for lower electronic states, 2 runs (112 to 138 atoms): 29 to 95 s each on 16 vCPUs (AMD EPYC).", "searches for saddles and their ends with a learned potential, and not DFT (138 atoms): 15 s on one shared H100.", "rev-vdW-DF2 force constants of an adsorbate by finite differences in our DFT code, 5 runs (138 atoms): 669 to 1,936 s each on 16 vCPUs (AMD EPYC, Intel Xeon)."]}